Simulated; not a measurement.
{"formula": "GaSe", "space_group": "P6_3/mmc", "property": "point defect", "of": {"defect": "Br on Se's site"}, "method": {"name": "r²SCAN+rVV10 supercell at one k-point, searched from several starting structures in PBEsol, corrected for its size, and set against HSE06's band edges", "program": "VASP 6.6.1, with our DFT code for the band edges and the permittivity, and pydefect 0.10.1 for the correction", "known_error": "Twenty donors' levels were 0.15 eV from measured ones on average, but the seven deeper than 0.1 eV were 0.4 off and the worst 1.4; formation energies were 0.5 eV off for Schottky and Frenkel pairs, nearly all in halides, and a like calculation of neutral oxygen vacancies was 0.8 eV off."}, "notes": ["Charges from +1 to −1 were calculated, in a supercell of 56 atoms whose images lie 9.9 Å apart. There, at one mean-value k-point, away from Γ, VASP relaxed nine defect structures with PBEsol, and then, with r²SCAN+rVV10, the best at each charge that the defect held. A relaxation stops, often at its first step in the second functional, once it is predicted to gain under 4 meV more in the first or 8 meV in the second, and that gain is counted. One that runs out of steps may have up to 50 meV left. The size correction (after Kumagai and Oba) uses a static permittivity of 6.0 to 10.3 by axis.", "Br₂ is taken as no richer than at 1000 K and 1 bar, and all else is at 0 K.", "The remaining notes are on the crystal's structure and ground state.", "The gap in r²SCAN+rVV10 is typically 20 to 30% too narrow, by our tests."], "caution": "Some of these results are doubtful; see the notes after them.", "values": {"host_band_gap_eV": 1.88, "stable_charges": [1, 0, -1], "transition_levels": [{"charges": "+1/0", "above_valence_band_eV": 1.24, "below_conduction_band_eV": 0.64}, {"charges": "0/-1", "above_valence_band_eV": 1.32, "below_conduction_band_eV": 0.56}], "formation_energy_with_fermi_level_at_valence_band_top_eV": {"+1": 0.13, "0": 1.37, "-1": 2.69}, "formation_energy_with_fermi_level_in_mid_gap_eV": 1.07, "growth_for_these_energies": {"favours_the_defect": "most", "chemical_potentials_from_elements_at_0_K_eV": {"Br": -1.26, "Se": -1.35}, "in_equilibrium_with": ["elemental Ga", "solid GaBr₂ from Alexandria"]}, "unpaired_electrons": {"+1": 0, "0": 1, "-1": 0}, "capture_of_a_carrier": {"charge_before": 0, "captures": "hole", "zero_phonon_line_eV": 1.24, "relaxation_energy_eV": 0.69, "mean_phonon_energy_meV": 15, "huang_rhys_factor": 45.6, "classical_barrier_to_nonradiative_capture_eV": 0.11, "emission_peak_if_radiative_eV": 0.55, "emission_width_at_300_K_eV": 0.45}}, "structure": {"cell": {"a": 3.754, "c": 16.115}, "sites": [["Ga", "4f", "1/3", "2/3", 0.1745], ["Se", "4f", "1/3", "2/3", 0.6027]], "relaxed_in": "r²SCAN+rVV10", "starting_structure": "a measured one from the Crystallography Open Database"}, "ground_state": {"method": "r²SCAN+rVV10", "program": "our DFT code", "energy_above_hull_meV_per_atom": 0, "magnetic_order": "none"}, "notes_on_the_results": {"notes": ["Aligned by the mean electrostatic potential, HSE06's valence-band top lies 0.19 eV below r²SCAN+rVV10's, and its conduction-band bottom 0.26 eV above r²SCAN+rVV10's, whose gap is 1.44 eV with the supercell's settings. Unless it is said below, a deep level stays put while those edges move, so its depth changes by that edge's shift.", "At a charge of +1, it has 3 Ga at 2.60 to 2.63 Å, where Se had 3 Ga at 2.46 Å. At a charge of 0, with one unpaired electron and 32% of the atoms' spin on one Ga, it has 2 Ga at 2.51 to 2.55 Å, where Se had 3 Ga at 2.46 Å (of which 1 Ga is now 3.35 Å away), and one Ga atom has moved 0.9 Å away from the defect's site. At a charge of −1, it has 2 Ga at 2.51 Å, where Se had 3 Ga at 2.46 Å (of which 1 Ga is now 3.84 Å away), and one Ga atom has moved 1.4 Å away from the defect's site.", "At a charge of 0 the defect can capture a hole from the valence-band top, which frees 1.24 eV. The atoms then move, by 6.2 amu^½ Å in mass-weighted distance, and give 0.69 eV to phonons, so the emission peaks at 0.55 eV. Of that relaxation, 0.04 eV is the correction for the cell's size, mostly for the ions' polarisation beyond it. The motion and its forces are only those within the cell. By the forces that set off that motion, the phonons' mean energy is 15 meV, and so the Huang–Rhys factor is 46. That makes the band 0.24 eV wide at half its height in the cold, and 0.45 eV at 300 K. The two states' parabolas cross 0.11 eV up, which is the classical barrier to capture without light. Any error in HSE06's gap passes into these energies. Stiff modes rule the phonons' mean energy, so the Huang–Rhys factor is a lower bound. In our tests in GaN, this method's emission peaks were 0.15 to 0.9 eV too low.", "The charge 0 is stable by only 0.04 eV, which is within this method's error, so it may not be stable at all. Only the nearest neighbours are listed, so longer bonds may be left out."]}, "run_times": {"this_property": ["Our DFT code, r²SCAN single point, 2 runs (8 atoms): 7 s (72 k-points) and 7 s (300 k-points) on 4 vCPUs (AMD EPYC).", "Our DFT code, r²SCAN single point with band energies, 3 runs (8 atoms): from 6 s (72 k-points, bands at 8 k-points) to 11 s (72 k-points, bands at 56 k-points) on 4 vCPUs (AMD EPYC), summing to 23 s.", "Our DFT code, HSE06 single point with band energies (8 atoms, 98 k-points, bands at 3 k-points): 51 s on 16 vCPUs (AMD EPYC).", "Our DFT code, r²SCAN DFPT Γ-point phonons, permittivity and Born charges with their ground state (8 atoms, 128 k-points, 432-point k-mesh for the density and further k-points of its own for the field's response): 32 s on 16 vCPUs (AMD EPYC).", "pydefect, finite-size charge corrections, 10 runs: 2 to 3 s each on 4 vCPUs (AMD EPYC), summing to 25 s.", "Its runs, timed or not, include those on the perfect crystal, and any on an element, but not those behind its hull of competing phases."]}}